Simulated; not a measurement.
{"formula": "BaCa5Ag6", "space_group": "Cmmm", "property": "plasma frequency and Fermi velocity", "method": {"name": "r²SCAN", "program": "The DFT code and BoltzTraP2 26.3.1", "known_error": "In our tests on 28 metals, its plasma frequencies missed the measured ones by 13% in the median and were mostly too high, most of all in the magnets Fe and FeSn, at 1.7 and 2.6 times the measured."}, "notes": ["BoltzTraP2 interpolated the bands from 3789 irreducible k-points. The sums over the Fermi surface are at 300 K, without spin–orbit coupling. The plasma frequency is Drude's, unscreened. All electrons are taken to have one mean free path λ, which isn't calculated. Correlations that make electrons heavier are left out."], "structure": {"cell": {"a": 5.328, "b": 16.027, "c": 7.449}, "sites": [["Ba", "2a", 0, 0, 0], ["Ca", "2d", 0, 0, 0.5], ["Ca", "4i", 0, 0.33, 0], ["Ca", "4j", 0, 0.3341, 0.5], ["Ag", "4l", 0, 0.5, 0.2772], ["Ag", "8n", 0, 0.1741, 0.2656]], "relaxed_in": "r²SCAN", "starting_structure": "a calculated one from the Alexandria database"}, "values": {"plasma_frequency_eV": 4.51, "rms_fermi_velocity_1e5_m_per_s": 5.36, "resistivity_times_mean_free_path_1e-16_ohm_m2": 14.0, "lowest_plasma_frequency_eV": 4.44, "highest_plasma_frequency_eV": 4.58, "resistivity_times_mean_free_path_along_best_axis_1e-16_ohm_m2": 13.6, "resistivity_times_mean_free_path_along_worst_axis_1e-16_ohm_m2": 14.3}, "ground_state": {"method": "r²SCAN", "program": "dft", "energy_above_hull_meV_per_atom": 51, "magnetic_order": "none"}, "notes_on_the_results": {"notes": ["The plasma frequency is 4.58 eV along b, 4.51 along a and 4.44 along c, with a root mean square of 4.51. On their own k-mesh, these sums have 0.72 states per eV and atom at the Fermi level.", "The resistivity times λ is 13.6 × 10⁻¹⁶ Ω m² along b, 14.1 along a and 14.3 along c, with a harmonic mean of 14.0.", "The remaining notes are on the crystal's structure and ground state.", "The crystal's relaxation began in space group P2/m with 12 atoms in the primitive cell, and ended within 0.03 Å of the higher symmetry of space group Cmmm."]}, "run_times": {"this_property": ["r²SCAN single point with band energies, 14 runs (12 atoms, 144 k-points): from 17 s (bands at 70 k-points) to 43 s (bands at 758 k-points) on 16 vCPUs (AMD EPYC), summing to 7.4 min.", "BoltzTraP2, band interpolation and Boltzmann transport, 4 runs (12 atoms, 8 bands): from 5 s (70 irreducible k-points) to 13 s (1,370 irreducible k-points) on 4 vCPUs (AMD EPYC), summing to 30 s.", "BoltzTraP2, band interpolation and Boltzmann transport (12 atoms, 8 bands, 3,789 irreducible k-points): 45 s on 32 vCPUs (AMD EPYC).", "Together these used 2.4 vCPU-hours."]}}